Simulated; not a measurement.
{"formula": "RhP2", "space_group": "P2_1/c", "property": "phonon spectrum", "method": {"name": "harmonic phonons by finite displacements in r²SCAN", "program": "The DFT code for the forces and phonopy 4.13 for the interpolation, with our own scripts for the force constants and sums", "known_error": "In our tests of r²SCAN on insulators without moments, the highest optical frequency at Γ, without any longitudinal shift, was typically 1.3% from the measured one (91 crystals) and the entropy at 298 K 1.2% (62), with nine in ten within about 6 and 4%, but one soft polar mode was 30% too low."}, "notes": ["The force constants are from frozen waves at 8 distinct wavevectors, on a superlattice that is at least 11 Å across.", "The LO–TO splitting is from Born charges and ε∞ found by perturbation theory with r²SCAN.", "The sums over the modes are given whether or not the crystal survives to each temperature, and leave out anharmonicity and thermal expansion.", "An instability between the calculated wavevectors could be missed, as could a weak one to a uniform strain.", "The Debye temperature is that of a Debye spectrum with the same mean frequency, and can lie far from the usual one, which rests on the sound waves.", "The dispersion's lines are in the reciprocal axes of the conventional cell, and run from Γ up to the wave that doubles the primitive cell. A point with * is interpolated, which is least sure for the lowest branches, and can make a real mode imaginary. At ζ = 0 the longitudinal modes have their shift for that direction.", "Wavevectors q are in the reciprocal axes of the conventional cell."], "caution": "The crystal's structure or ground state is in some doubt; see the notes after the results.", "values": {"has_imaginary_modes": false, "highest_frequency_cm-1": 489, "optical_frequencies_at_gamma_cm-1": [151, 156, 176, 176, 181, 190, 221, 246, 254, 276, 282, 283, 292, 293, 302, 308, 317, 335, 336, 337, 339, 348, 351, 360, 364, 410, 434, 436, 454, 456, 458, 480, 489], "frequencies_at_zone_boundary_cm-1": {"q = (1/2, 0, 0)": [91, 109, 124, 125, 183, 199, 201, 202, 204, 214, 217, 224, 273, 277, 278, 281, 296, 301, 312, 326, 331, 335, 343, 345, 353, 358, 364, 375, 414, 433, 444, 455, 461, 465, 472, 485], "q = (0, 0, 1/2)": [104, 104, 120, 120, 192, 192, 196, 196, 214, 214, 220, 220, 272, 272, 280, 280, 301, 301, 321, 321, 333, 333, 341, 341, 361, 361, 371, 371, 425, 425, 449, 449, 466, 466, 471, 471], "q = (0, 1/2, 0)": [110, 110, 127, 127, 177, 177, 191, 191, 214, 214, 226, 226, 263, 263, 287, 287, 295, 295, 301, 301, 331, 331, 350, 350, 353, 353, 391, 391, 415, 415, 442, 442, 467, 467, 482, 482], "q = (1/2, 0, 1/2)": [141, 141, 152, 152, 171, 171, 193, 193, 219, 219, 244, 244, 266, 266, 271, 271, 292, 292, 305, 305, 333, 333, 344, 344, 353, 353, 366, 366, 423, 423, 450, 450, 464, 464, 480, 480], "q = (1/2, 1/2, 1/2)": [145, 145, 155, 155, 199, 199, 215, 215, 216, 216, 243, 243, 246, 246, 257, 257, 282, 282, 306, 306, 334, 334, 351, 351, 361, 361, 375, 375, 424, 424, 435, 435, 473, 473, 488, 488], "q = (0, 1/2, 1/2)": [149, 149, 168, 168, 170, 170, 186, 186, 219, 219, 226, 226, 261, 261, 261, 261, 299, 299, 313, 313, 339, 339, 342, 342, 370, 370, 379, 379, 425, 425, 439, 439, 470, 470, 478, 478], "q = (1/2, 1/2, 0)": [153, 153, 170, 170, 176, 176, 182, 182, 218, 218, 224, 224, 255, 255, 267, 267, 298, 298, 313, 313, 337, 337, 348, 348, 356, 356, 387, 387, 417, 417, 438, 438, 472, 472, 482, 482]}, "dispersion_cm-1": {"(ζ, 0, 0)": {"ζ = 0": [0, 0, 0, 151, 156, 176, 177, 181, 190, 221, 246, 254, 276, 282, 283, 292, 293, 303, 308, 333, 336, 337, 339, 348, 351, 352, 364, 374, 410, 434, 436, 454, 458, 459, 480, 489], "ζ = 1/4*": [55, 63, 112, 147, 153, 180, 187, 189, 199, 217, 236, 243, 278, 279, 281, 290, 291, 304, 306, 332, 333, 335, 340, 347, 350, 355, 364, 374, 412, 435, 438, 456, 459, 461, 477, 487], "ζ = 1/2": [91, 109, 124, 125, 183, 199, 201, 202, 204, 214, 217, 224, 273, 277, 278, 281, 296, 301, 312, 326, 331, 335, 343, 345, 353, 358, 364, 375, 414, 433, 444, 455, 461, 465, 472, 485]}, "(0, ζ, 0)": {"ζ = 0": [0, 0, 0, 151, 156, 176, 177, 181, 192, 221, 246, 254, 279, 282, 283, 293, 297, 302, 308, 317, 335, 336, 339, 348, 348, 351, 360, 374, 410, 435, 437, 454, 456, 459, 480, 489], "ζ = 1/4*": [55, 70, 111, 155, 163, 169, 177, 188, 192, 217, 239, 247, 273, 275, 282, 294, 296, 297, 301, 311, 333, 333, 341, 349, 350, 352, 374, 383, 412, 429, 433, 461, 463, 467, 468, 489], "ζ = 1/2": [110, 110, 127, 127, 177, 177, 191, 191, 214, 214, 226, 226, 263, 263, 287, 287, 295, 295, 301, 301, 331, 331, 350, 350, 353, 353, 391, 391, 415, 415, 442, 442, 467, 467, 482, 482]}, "(0, 0, ζ)": {"ζ = 0": [0, 0, 0, 151, 156, 176, 177, 181, 190, 221, 246, 254, 276, 282, 283, 292, 293, 305, 308, 335, 336, 337, 339, 348, 351, 358, 364, 366, 410, 434, 440, 454, 456, 458, 480, 489], "ζ = 1/4*": [56, 64, 115, 139, 157, 181, 184, 189, 201, 218, 237, 241, 274, 277, 283, 290, 294, 301, 311, 332, 332, 336, 338, 345, 356, 360, 367, 369, 414, 434, 441, 455, 457, 461, 477, 481], "ζ = 1/2": [104, 104, 120, 120, 192, 192, 196, 196, 214, 214, 220, 220, 272, 272, 280, 280, 301, 301, 321, 321, 333, 333, 341, 341, 361, 361, 371, 371, 425, 425, 449, 449, 466, 466, 471, 471]}}, "density_of_states": {"bin_width_cm-1": 25, "percent_of_modes": [0, 0, 0, 1, 2, 4, 6, 8, 7, 4, 8, 8, 6, 12, 8, 3, 4, 6, 9, 4]}, "mean_frequency_cm-1": 303, "mean_frequency_by_element_cm-1": {"Rh": 216, "P": 346}, "debye_temperature_of_the_mean_frequency_K": 581, "widest_gap_cm-1": 18, "branch_groups": [{"branches": 28, "range_cm-1": [0, 392], "kinetic_energy_percent": {"P": 58, "Rh": 42}}, {"branches": 8, "range_cm-1": [410, 489], "kinetic_energy_percent": {"P": 96}}], "zero_point_energy_meV_per_atom": 56.3, "vibrational_free_energy_meV_per_atom": {"50 K": 56, "100 K": 55, "200 K": 47, "298 K": 31, "600 K": -58, "1000 K": -232}, "vibrational_entropy_J_per_K_mol_atoms": {"50 K": 0.6, "100 K": 3.5, "200 K": 12.1, "298 K": 19.7, "600 K": 35.4, "1000 K": 47.8}, "isochoric_heat_capacity_J_per_K_mol_atoms": {"50 K": 1.7, "100 K": 7.8, "200 K": 16.9, "298 K": 20.7, "600 K": 23.8, "1000 K": 24.5}, "isochoric_specific_heat_at_298_K_J_per_g_K": 0.376, "mean_on_site_force_constant_N_per_m": {"Rh": 315, "P": 235}, "rms_displacement_along_one_axis_at_298_K_Å": {"Rh": 0.05, "P": 0.059}, "rms_displacement_along_one_axis_at_0_K_Å": {"Rh": 0.029, "P": 0.042}, "rms_displacement_by_axis_at_298_K_Å": {"Rh": {"a": 0.05, "b": 0.049, "c": 0.05}, "P": {"a": 0.06, "b": 0.057, "c": 0.059}}}, "structure": {"cell": {"a": 5.766, "b": 5.81, "c": 5.858, "beta": 112.47}, "sites": [["Rh", "4e", 0.2278, 0.0016, 0.2105], ["P", "4e", 0.1656, 0.1226, 0.813], ["P", "4e", 0.3398, 0.6198, 0.1335]], "relaxed_in": "r²SCAN", "starting_structure": "a calculated one from the Materials Project"}, "ground_state": {"method": "r²SCAN", "program": "dft", "energy_above_hull_meV_per_atom": 0, "magnetic_order": "none"}, "notes_on_the_results": {"notes": ["The optical frequencies at Γ are without the shift of the longitudinal modes, which takes none above the highest.", "The zone's boundary is listed only where a wave doubles the cell. The softest mode there has 63% of its kinetic energy on Rh and 37% on P, and moves the atoms mostly along c.", "The remaining notes are on the crystal's structure and ground state.", "In r²SCAN, a gap as narrow as this crystal's is often half the real one, or less."]}, "run_times": {"this_property": ["r²SCAN single point, 82 runs: from 15 s (12 atoms, 320 k-points) to 73 s (24 atoms, 160 k-points) on 16 vCPUs (AMD EPYC), summing to 50 min.", "r²SCAN DFPT permittivity and Born charges with their ground state (12 atoms, 128 k-points, 520-point k-mesh for the density and further k-points of its own for the field's response): 1.9 min on 16 vCPUs (AMD EPYC).", "phonopy, phonon spectrum and thermal properties from given force constants (12 atoms): 4 s on 4 vCPUs (AMD EPYC).", "phonopy, phonon density of states from given force constants (12 atoms): 3 s on 4 vCPUs (AMD EPYC).", "phonopy, phonon dispersion from given force constants (12 atoms): 3 s on 4 vCPUs (AMD EPYC).", "Together these used 14 vCPU-hours."]}}